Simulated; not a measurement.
{"formula": "NaCa2Si3O8(OH)", "space_group": "P-1", "property": "point defect", "of": {"defect": "Ca on Na's site"}, "method": {"name": "HSE06 supercell at one k-point, with the atoms held where r²SCAN left them after a search in PBEsol, and corrected for its size", "program": "VASP 6.6.1, with our DFT code for the band gap and the permittivities, and pydefect 0.10.1 for the correction"}, "notes": ["Charges from +1 to −1 were calculated, in a supercell of 96 atoms whose images lie 10.0 Å apart. There, at one mean-value k-point, away from Γ, VASP relaxed eleven defect structures with PBEsol, and then, with r²SCAN, the best at each charge that the defect held. A relaxation stops, often at its first step in the second functional, once it is predicted to gain under 4 meV more in the first or 8 meV in the second, and that gain is counted. One that runs out of steps may have up to 50 meV left. The size correction (after Kumagai and Oba) uses a static permittivity of 5.9 to 8.0 by axis.", "This Ca has its usual valence at a charge of +1, so at −1 the last electrons may be trapped on the host's atoms beside it. Only the nearest neighbours are listed, so longer bonds may be left out.", "The remaining notes are on the crystal's structure and ground state.", "The gap in r²SCAN is typically 20 to 30% too narrow, by our tests."], "caution": "Some of these results are doubtful; see the notes after them.", "values": {"host_band_gap_eV": 6.76, "stable_charges": null, "transition_levels": [{"charges": "+1/-1", "above_valence_band_eV": null, "below_conduction_band_eV": null}]}, "structure": {"cell": {"a": 7.027, "b": 7.033, "c": 7.971, "alpha": 102.44, "beta": 95.27, "gamma": 90.71}, "sites": [["Na", "2i", 0.1579, 0.2444, 0.4459], ["Ca", "2i", 0.3572, 0.9049, 0.1441], ["Ca", "2i", 0.3588, 0.4159, 0.1528], ["H", "2i", 0.032, 0.1354, 0.1639], ["Si", "2i", 0.1536, 0.5466, 0.784], ["Si", "2i", 0.1637, 0.0989, 0.7797], ["Si", "2i", 0.3552, 0.7645, 0.5486], ["O", "2i", 0.0405, 0.9946, 0.1858], ["O", "2i", 0.0431, 0.3464, 0.1808], ["O", "2i", 0.1137, 0.3085, 0.7346], ["O", "2i", 0.2256, 0.5895, 0.6022], ["O", "2i", 0.2263, 0.9644, 0.5986], ["O", "2i", 0.3224, 0.6038, 0.9388], ["O", "2i", 0.3267, 0.1125, 0.936], ["O", "2i", 0.3746, 0.7132, 0.3458], ["O", "2i", 0.4461, 0.2028, 0.3296]], "relaxed_in": "r²SCAN", "starting_structure": "a measured one from the Crystallography Open Database"}, "ground_state": {"method": "r²SCAN", "program": "our DFT code", "energy_above_hull_meV_per_atom": 0, "magnetic_order": "none"}, "notes_on_the_results": {"notes": ["VASP then ran HSE06 on two of the defect's structures and on the perfect cell, with the atoms held. Those are the states that were stable in r²SCAN or might become so, and the hybrid hasn't tested any other charge. The valence-band top is the perfect cell's highest level, moved by r²SCAN's step from its k-point to the true top, and the gap of 6.8 eV is HSE06's by our DFT code.", "As the Fermi level rises through the gap, the defect's charge seems to go from +1 to −1. (+1/−1) isn't settled: at a charge of 0, the search for a trapped electron found only one that has at most a quarter of its orbital on any one atom, and whose depth this method can't give. Such a carrier can still be a small polaron that one atom shares with its neighbours. By r²SCAN or r²SCAN+rVV10, with the self-interaction taken out, most that we examined had over two thirds of their orbital on seven atoms. Whatever that state's energy, the charges +1 and −1 cross 6.59 eV above the valence-band top and 0.17 eV below the conduction-band bottom, so the donor level is at least that deep. The charge of −1 may not be stable at all, since the state at a charge of 0 may lie lower.", "Counting from the valence-band top, the study from r²SCAN's energies, in the same gap, has (+1/−1) unsettled at 6.54 eV. Not all of that study's levels are settled.", "At a charge of +1, it has 8 O at 2.30 to 2.79 Å, 1 H at 2.39 Å, 3 Si at 3.09 to 3.23 Å and 1 Ca at 3.41 Å, where Na had 1 H at 2.30 Å, 7 O at 2.30 to 2.98 Å, 3 Si at 3.05 to 3.29 Å and 1 Ca at 3.27 Å. At a charge of −1, it has 6 O at 2.31 to 2.52 Å, 1 H at 2.42 Å, 3 Si at 3.03 to 3.12 Å and 1 Ca at 3.35 Å, where Na had 1 H at 2.30 Å, 6 O at 2.30 to 2.56 Å, 3 Si at 3.05 to 3.29 Å and 1 Ca at 3.27 Å.", "At a charge of −1 the extra electrons spread widely from each of the search's usual starting structures that settled in PBEsol, whose conduction band lies too low. So four distorted starting structures were relaxed again at a k-point where that band lies 0.73 eV higher. The lowest structure that kept those electrons localised was relaxed in r²SCAN at the usual k-point, and kept them there too.", "HSE06 often makes so wide a gap too narrow, by a few tenths of an eV or, in the widest, by over 2 eV, so levels may lie further from one edge or both than is given, and one just inside the true gap may be missed."], "on_the_method": {"known_error": "This sort of defect wasn't checked systematically, but donors' levels deeper than 0.1 eV were 0.3 eV from measured ones on average, and anion vacancies' 0.5 eV."}}, "run_times": {"this_property": ["Our DFT code, r²SCAN single point (32 atoms, 24 k-points): 13 s on 4 vCPUs (Intel Xeon 6975P-C).", "Our DFT code, HSE06 single point with band energies (32 atoms, 18 k-points, bands at 3 k-points): 2.7 min on 16 vCPUs (AMD EPYC).", "Our DFT code, r²SCAN single point with band energies (32 atoms, 48 k-points, bands at 4 k-points): 10 s on 16 vCPUs (AMD EPYC).", "Our DFT code, r²SCAN DFPT Γ-point phonons, permittivity and Born charges with their ground state (32 atoms, 24 k-points, further k-points of its own for the field's response): 69 s on 16 vCPUs (AMD EPYC).", "pydefect, finite-size charge corrections, 16 runs: 2 to 3 s each on 4 vCPUs (AMD EPYC), summing to 43 s.", "Its runs, timed or not, include those on the perfect crystal, and the semilocal search for the defect's structures."]}}